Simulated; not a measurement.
{"material": "amorphous TiZrO₄ on 4H-SiC", "family": "amorphous insulators on GaN and silicon carbide", "design": {"channel": "4H-SiC", "host": "Zr", "guest": "Ti", "share": 0.5, "nitrogen": 0}, "what": "one periodic stack of amorphous TiZrO₄ and 4H-SiC(0001), with two interfaces", "formula": "Ti16Zr16C120H24O76Si120", "method": "Quenched from the melt with the learned potential PET-MAD, and partly relaxed in r²SCAN with the channel's inner planes held. The barriers use this stack's line-up, HSE06 edges for the channel, and dielectric-dependent PBE0 edges for the vibrating glass. The channel is two mirrored halves, whose backs are capped with hydrogen and face each other across a gap.", "check_against_measurements": {"summary": "Barriers for holes were compared with 18 photoemission values from three groups, mostly of simple oxides on GaN. A change of insulator within one group's values was 0.63 eV off, against 1.03 eV for predicting no change, but among the metal oxides alone it was hardly better than predicting no change. Barriers for electrons failed the same check (1.6 eV off, no better than no change), and oxynitrides, the interface's own dipole and the other properties are unchecked.", "properties": {"barrier for holes": {"bar": "missed, with an error in a change of 0.63 eV, where 0.5 was allowed and predicting no change gives 1.03", "least_change_taken_as_resolved": "0.65 eV"}}, "failed": {"barrier for electrons": "an error in a change of 1.63 eV, against a bar of 0.50 and 1.60 for predicting no change"}}, "caveats": ["The hybrid's gaps of these glasses can miss those of real films by about 2 eV either way. Silica's is 9.9 eV against a measured 8.9 (Afanas'ev and Stesmans, 2000), and MgO's barriers on GaN are 2.3 eV for holes and 0.1 for electrons, against a measured 1.2 and 2.8 (Supardan and colleagues, 2019)."], "caution": "Some of these results are doubtful; see the notes after them.", "quench_ps": 13.8, "barriers_ev": {"electrons": 0.055, "holes": 1.844}, "r2scan_gap_at_one_k_point_ev": 1.899, "largest_force_left_ev_angstrom": 0.081, "structure_from_learned_potential": {"lattice_angstrom": [[9.228, 5.328, 0.0], [-9.228, 5.328, 0.0], [0.0, 0.0, 44.665]], "sites_fractional": [["Si", 0.0031, 0.5058, 0.6147], ["Si", 0.1682, 0.8345, 0.6126], ["Si", 0.0013, 0.0013, 0.6134], ["Si", 0.1666, 0.3352, 0.6154], ["Si", 0.3363, 0.6714, 0.6143], ["Si", 0.335, 0.1678, 0.6133], ["Si", 0.5003, 0.4954, 0.615], ["Si", 0.666, 0.8293, 0.6138], ["Si", 0.5067, 0.0021, 0.613], ["Si", 0.6711, 0.3343, 0.614], ["Si", 0.8326, 0.6655, 0.6132], ["Si", 0.8373, 0.1685, 0.613], ["C", 0.1695, 0.6686, 0.5996], ["C", 0.3371, 0.0011, 0.6], ["C", 0.1685, 0.1697, 0.5999], ["C", 0.3347, 0.5019, 0.6014], ["C", 0.502, 0.8343, 0.5993], ["C", 0.5029, 0.3318, 0.5997], ["C", 0.6654, 0.6641, 0.5997], ["C", 0.8331, 0.9985, 0.6], ["C", 0.6697, 0.1683, 0.5994], ["C", 0.8354, 0.5, 0.5995], ["C", 0.0009, 0.8337, 0.5994], ["C", 0.003, 0.3376, 0.6002], ["Si", 0.167, 0.6666, 0.5573], ["Si", 0.3342, 0.0003, 0.5572], ["Si", 0.167, 0.1677, 0.5575], ["Si", 0.3334, 0.5003, 0.5581], ["Si", 0.5001, 0.8333, 0.5571], ["Si", 0.5007, 0.3332, 0.5574], ["Si", 0.6661, 0.666, 0.5574], ["Si", 0.8331, 0.9994, 0.5574], ["Si", 0.6669, 0.1671, 0.5571], ["Si", 0.8336, 0.4997, 0.5573], ["Si", 0.9999, 0.8332, 0.5572], ["Si", 0.0008, 0.3345, 0.5577], ["C", 0.1667, 0.5, 0.5432], ["C", 0.3333, 0.8333, 0.5432], ["C", 0.1667, 1.0, 0.5432], ["C", 0.3333, 0.3333, 0.5432], ["C", 0.5, 0.6667, 0.5432], ["C", 0.5, 0.1667, 0.5432], ["C", 0.6667, 0.5, 0.5432], ["C", 0.8333, 0.8333, 0.5432], ["C", 0.6667, 1.0, 0.5432], ["C", 0.8333, 0.3333, 0.5432], ["C", 0.0, 0.6667, 0.5432], ["C", 0.0, 0.1667, 0.5432], ["Si", 0.1667, 0.5, 0.5008], ["Si", 0.3333, 0.8333, 0.5008], ["Si", 0.1667, 1.0, 0.5008], ["Si", 0.3333, 0.3333, 0.5008], ["Si", 0.5, 0.6667, 0.5008], ["Si", 0.5, 0.1667, 0.5008], ["Si", 0.6667, 0.5, 0.5008], ["Si", 0.8333, 0.8333, 0.5008], ["Si", 0.6667, 1.0, 0.5008], ["Si", 0.8333, 0.3333, 0.5008], ["Si", 0.0, 0.6667, 0.5008], ["Si", 0.0, 0.1667, 0.5008], ["C", 0.1667, 0.6667, 0.4867], ["C", 0.3333, 0.0, 0.4867], ["C", 0.1667, 0.1667, 0.4867], ["C", 0.3333, 0.5, 0.4867], ["C", 0.5, 0.8333, 0.4867], ["C", 0.5, 0.3333, 0.4867], ["C", 0.6667, 0.6667, 0.4867], ["C", 0.8333, 0.0, 0.4867], ["C", 0.6667, 0.1667, 0.4867], ["C", 0.8333, 0.5, 0.4867], ["C", 0.0, 0.8333, 0.4867], ["C", 0.0, 0.3333, 0.4867], ["Si", 0.1667, 0.6667, 0.4444], ["Si", 0.3333, 0.0, 0.4444], ["Si", 0.1667, 0.1667, 0.4444], ["Si", 0.3333, 0.5, 0.4444], ["Si", 0.5, 0.8333, 0.4444], ["Si", 0.5, 0.3333, 0.4444], ["Si", 0.6667, 0.6667, 0.4444], ["Si", 0.8333, 0.0, 0.4444], ["Si", 0.6667, 0.1667, 0.4444], ["Si", 0.8333, 0.5, 0.4444], ["Si", 0.0, 0.8333, 0.4444], ["Si", 0.0, 0.3333, 0.4444], ["C", 1.0, 0.5, 0.4305], ["C", 0.1667, 0.8333, 0.4305], ["C", 0.0, 0.0, 0.4305], ["C", 0.1667, 0.3333, 0.4305], ["C", 0.3333, 0.6667, 0.4305], ["C", 0.3333, 0.1667, 0.4305], ["C", 0.5, 0.5, 0.4305], ["C", 0.6667, 0.8333, 0.4305], ["C", 0.5, 1.0, 0.4305], ["C", 0.6667, 0.3333, 0.4305], ["C", 0.8333, 0.6667, 0.4305], ["C", 0.8333, 0.1667, 0.4305], ["Si", 1.0, 0.5, 0.3881], ["Si", 0.1667, 0.8333, 0.3881], ["Si", 0.0, 0.0, 0.3881], ["Si", 0.1667, 0.3333, 0.3881], ["Si", 0.3333, 0.6667, 0.3881], ["Si", 0.3333, 0.1667, 0.3881], ["Si", 0.5, 0.5, 0.3881], ["Si", 0.6667, 0.8333, 0.3881], ["Si", 0.5, 1.0, 0.3881], ["Si", 0.6667, 0.3333, 0.3881], ["Si", 0.8333, 0.6667, 0.3881], ["Si", 0.8333, 0.1667, 0.3881], ["C", 0.1667, 0.6667, 0.3739], ["C", 0.3333, 0.0, 0.3739], ["C", 0.1667, 0.1667, 0.3739], ["C", 0.3333, 0.5, 0.3739], ["C", 0.5, 0.8333, 0.3739], ["C", 0.5, 0.3333, 0.3739], ["C", 0.6667, 0.6667, 0.3739], ["C", 0.8333, 0.0, 0.3739], ["C", 0.6667, 0.1667, 0.3739], ["C", 0.8333, 0.5, 0.3739], ["C", 0.0, 0.8333, 0.3739], ["C", 0.0, 0.3333, 0.3739], ["H", 0.1667, 0.6667, 0.35], ["H", 0.3333, 0.0, 0.35], ["H", 0.1667, 0.1667, 0.35], ["H", 0.3333, 0.5, 0.35], ["H", 0.5, 0.8333, 0.35], ["H", 0.5, 0.3333, 0.35], ["H", 0.6667, 0.6667, 0.35], ["H", 0.8333, 0.0, 0.35], ["H", 0.6667, 0.1667, 0.35], ["H", 0.8333, 0.5, 0.35], ["H", 0.0, 0.8333, 0.35], ["H", 0.0, 0.3333, 0.35], ["Si", 0.0007, 0.5026, 0.0012], ["Si", 0.1647, 0.8346, 0.0009], ["Si", 0.0021, 0.0024, 0.0003], ["Si", 0.1652, 0.3355, 1.0], ["Si", 0.3337, 0.6718, 0.001], ["Si", 0.3353, 0.1744, 0.9977], ["Si", 0.5037, 0.5044, 0.9982], ["Si", 0.6643, 0.8344, 0.0005], ["Si", 0.5006, 0.0024, 0.0004], ["Si", 0.6642, 0.3345, 0.9996], ["Si", 0.8328, 0.6726, 0.0005], ["Si", 0.8341, 0.1715, 0.9979], ["C", 0.1672, 0.6697, 0.0152], ["C", 0.3331, 0.0049, 0.0127], ["C", 0.1681, 0.1696, 0.0138], ["C", 0.3349, 0.5031, 0.0127], ["C", 0.5002, 0.8362, 0.015], ["C", 0.4993, 0.3369, 0.0136], ["C", 0.6657, 0.669, 0.0144], ["C", 0.8336, 0.0031, 0.0127], ["C", 0.6677, 0.1695, 0.0136], ["C", 0.8321, 0.5029, 0.0133], ["C", 0.9998, 0.836, 0.015], ["C", 0.999, 0.3347, 0.0142], ["Si", 0.1669, 0.6672, 0.0568], ["Si", 0.3334, 0.0015, 0.0558], ["Si", 0.1673, 0.1671, 0.0561], ["Si", 0.3339, 0.5004, 0.0558], ["Si", 0.5001, 0.8338, 0.0567], ["Si", 0.4994, 0.3338, 0.0559], ["Si", 0.6662, 0.6667, 0.0564], ["Si", 0.8334, 0.0008, 0.0558], ["Si", 0.6672, 0.1672, 0.056], ["Si", 0.8328, 0.5004, 0.0561], ["Si", 0.9999, 0.8338, 0.0567], ["Si", 0.9995, 0.333, 0.0563], ["C", 0.1667, 0.5, 0.0703], ["C", 0.3333, 0.8333, 0.0703], ["C", 0.1667, 1.0, 0.0703], ["C", 0.3333, 0.3333, 0.0703], ["C", 0.5, 0.6667, 0.0703], ["C", 0.5, 0.1667, 0.0703], ["C", 0.6667, 0.5, 0.0703], ["C", 0.8333, 0.8333, 0.0703], ["C", 0.6667, 1.0, 0.0703], ["C", 0.8333, 0.3333, 0.0703], ["C", 0.0, 0.6667, 0.0703], ["C", 0.0, 0.1667, 0.0703], ["Si", 0.1667, 0.5, 0.1127], ["Si", 0.3333, 0.8333, 0.1127], ["Si", 0.1667, 1.0, 0.1127], ["Si", 0.3333, 0.3333, 0.1127], ["Si", 0.5, 0.6667, 0.1127], ["Si", 0.5, 0.1667, 0.1127], ["Si", 0.6667, 0.5, 0.1127], ["Si", 0.8333, 0.8333, 0.1127], ["Si", 0.6667, 1.0, 0.1127], ["Si", 0.8333, 0.3333, 0.1127], ["Si", 0.0, 0.6667, 0.1127], ["Si", 0.0, 0.1667, 0.1127], ["C", 0.1667, 0.6667, 0.1269], ["C", 0.3333, 0.0, 0.1269], ["C", 0.1667, 0.1667, 0.1269], ["C", 0.3333, 0.5, 0.1269], ["C", 0.5, 0.8333, 0.1269], ["C", 0.5, 0.3333, 0.1269], ["C", 0.6667, 0.6667, 0.1269], ["C", 0.8333, 0.0, 0.1269], ["C", 0.6667, 0.1667, 0.1269], ["C", 0.8333, 0.5, 0.1269], ["C", 0.0, 0.8333, 0.1269], ["C", 0.0, 0.3333, 0.1269], ["Si", 0.1667, 0.6667, 0.1691], ["Si", 0.3333, 0.0, 0.1691], ["Si", 0.1667, 0.1667, 0.1691], ["Si", 0.3333, 0.5, 0.1691], ["Si", 0.5, 0.8333, 0.1691], ["Si", 0.5, 0.3333, 0.1691], ["Si", 0.6667, 0.6667, 0.1691], ["Si", 0.8333, 0.0, 0.1691], ["Si", 0.6667, 0.1667, 0.1691], ["Si", 0.8333, 0.5, 0.1691], ["Si", 0.0, 0.8333, 0.1691], ["Si", 0.0, 0.3333, 0.1691], ["C", 1.0, 0.5, 0.1831], ["C", 0.1667, 0.8333, 0.1831], ["C", 0.0, 0.0, 0.1831], ["C", 0.1667, 0.3333, 0.1831], ["C", 0.3333, 0.6667, 0.1831], ["C", 0.3333, 0.1667, 0.1831], ["C", 0.5, 0.5, 0.1831], ["C", 0.6667, 0.8333, 0.1831], ["C", 0.5, 1.0, 0.1831], ["C", 0.6667, 0.3333, 0.1831], ["C", 0.8333, 0.6667, 0.1831], ["C", 0.8333, 0.1667, 0.1831], ["Si", 1.0, 0.5, 0.2255], ["Si", 0.1667, 0.8333, 0.2255], ["Si", 0.0, 0.0, 0.2255], ["Si", 0.1667, 0.3333, 0.2255], ["Si", 0.3333, 0.6667, 0.2255], ["Si", 0.3333, 0.1667, 0.2255], ["Si", 0.5, 0.5, 0.2255], ["Si", 0.6667, 0.8333, 0.2255], ["Si", 0.5, 1.0, 0.2255], ["Si", 0.6667, 0.3333, 0.2255], ["Si", 0.8333, 0.6667, 0.2255], ["Si", 0.8333, 0.1667, 0.2255], ["C", 0.1667, 0.6667, 0.2396], ["C", 0.3333, 0.0, 0.2396], ["C", 0.1667, 0.1667, 0.2396], ["C", 0.3333, 0.5, 0.2396], ["C", 0.5, 0.8333, 0.2396], ["C", 0.5, 0.3333, 0.2396], ["C", 0.6667, 0.6667, 0.2396], ["C", 0.8333, 0.0, 0.2396], ["C", 0.6667, 0.1667, 0.2396], ["C", 0.8333, 0.5, 0.2396], ["C", 0.0, 0.8333, 0.2396], ["C", 0.0, 0.3333, 0.2396], ["H", 0.1667, 0.6667, 0.2636], ["H", 0.3333, 0.0, 0.2636], ["H", 0.1667, 0.1667, 0.2636], ["H", 0.3333, 0.5, 0.2636], ["H", 0.5, 0.8333, 0.2636], ["H", 0.5, 0.3333, 0.2636], ["H", 0.6667, 0.6667, 0.2636], ["H", 0.8333, 0.0, 0.2636], ["H", 0.6667, 0.1667, 0.2636], ["H", 0.8333, 0.5, 0.2636], ["H", 0.0, 0.8333, 0.2636], ["H", 0.0, 0.3333, 0.2636], ["O", 0.9435, 0.9627, 0.819], ["O", 0.1452, 0.8183, 0.9644], ["Zr", 0.816, 0.1949, 0.9163], ["Zr", 0.5326, 0.3252, 0.9288], ["Ti", 0.5271, 0.8575, 0.6736], ["Ti", 0.6543, 0.2737, 0.7846], ["O", 0.0164, 0.9998, 0.9634], ["Ti", 0.5627, 0.8827, 0.8739], ["O", 0.5488, 0.7339, 0.9126], ["O", 0.9934, 0.2235, 0.7173], ["O", 0.8828, 0.0319, 0.7713], ["Zr", 0.4655, 0.3255, 0.6842], ["O", 0.9786, 0.1351, 0.9053], ["O", 0.4141, 0.7216, 0.8592], ["O", 0.7644, 0.297, 0.8195], ["O", 0.8382, 0.1746, 0.6491], ["O", 0.67, 0.6826, 0.808], ["O", 0.5312, 0.0186, 0.8566], ["O", 0.1477, 0.5123, 0.7074], ["O", 0.8369, 0.1806, 0.9613], ["Zr", 0.8679, 0.0032, 0.7271], ["O", 0.5246, 0.5134, 0.9613], ["O", 0.0336, 0.1964, 0.8424], ["O", 0.8284, 0.7941, 0.7484], ["O", 0.2409, 0.9404, 0.8161], ["O", 0.3268, 0.3837, 0.7037], ["O", 0.19, 0.8567, 0.7068], ["O", 0.6785, 0.4585, 0.8545], ["O", 0.3791, 0.3993, 0.839], ["O", 0.3294, 0.1599, 0.6504], ["Ti", 0.3191, 0.0877, 0.7916], ["O", 0.6377, 0.0046, 0.9125], ["O", 0.0055, 0.952, 0.7107], ["Ti", 0.1523, 0.6454, 0.9404], ["O", 0.8333, 0.6984, 0.964], ["O", 0.0126, 0.5329, 0.6513], ["Ti", 0.8319, 0.8188, 0.7905], ["O", 0.7908, 0.2763, 0.7573], ["O", 0.4913, 0.4669, 0.6506], ["O", 0.6431, 0.8132, 0.6504], ["O", 0.1491, 0.5296, 0.913], ["O", 0.6527, 0.4363, 0.7804], ["O", 0.3362, 0.8077, 0.9131], ["Zr", 0.7258, 0.1904, 0.6825], ["Zr", 0.9764, 0.3704, 0.8368], ["Zr", 0.3832, 0.0126, 0.7259], ["O", 0.7339, 0.9087, 0.8614], ["O", 0.1145, 0.6254, 0.8257], ["O", 0.4993, 0.9897, 0.9641], ["O", 0.4829, 0.1133, 0.7658], ["O", 0.1727, 0.8408, 0.6498], ["O", 0.6504, 0.5284, 0.9119], ["O", 0.5451, 0.1712, 0.701], ["O", 0.2104, 0.1788, 0.7894], ["O", 0.9343, 0.7728, 0.8563], ["Ti", 0.1578, 0.3561, 0.6932], ["O", 0.1579, 0.3242, 0.9637], ["O", 0.6573, 0.4787, 0.7002], ["Zr", 0.9388, 0.9767, 0.8651], ["O", 0.8462, 0.8016, 0.9114], ["O", 0.1835, 0.0977, 0.8624], ["Ti", 0.6574, 0.6843, 0.9342], ["O", 0.4482, 0.1709, 0.8925], ["Zr", 0.0167, 0.777, 0.7419], ["Ti", 0.9526, 0.4022, 0.7381], ["Zr", 0.8433, 0.5989, 0.885], ["Ti", 0.8134, 0.5263, 0.6785], ["Zr", 0.1511, 0.9919, 0.6773], ["O", 0.644, 0.8203, 0.9638], ["O", 0.9673, 0.7553, 0.7912], ["Ti", 0.2337, 0.3109, 0.864], ["O", 0.0105, 0.0043, 0.6496], ["O", 0.0107, 0.6836, 0.9183], ["Ti", 0.2679, 0.0151, 0.8834], ["O", 0.9654, 0.6601, 0.6998], ["O", 0.0028, 0.5766, 0.7512], ["O", 0.301, 0.1316, 0.707], ["O", 0.2113, 0.9488, 0.7581], ["O", 0.3019, 0.3176, 0.9037], ["O", 0.341, 0.196, 0.9604], ["O", 0.6493, 0.327, 0.9634], ["Zr", 0.1507, 0.186, 0.9336], ["O", 0.5292, 0.0031, 0.6509], ["Zr", 0.2145, 0.6494, 0.8738], ["Zr", 0.1714, 0.6835, 0.6822], ["O", 0.1494, 0.99, 0.9158], ["Ti", 0.9967, 0.8289, 0.9383], ["Zr", 0.5717, 0.469, 0.8195], ["O", 0.8551, 0.3799, 0.7015], ["Zr", 0.6383, 0.2334, 0.8605], ["O", 0.0143, 0.5098, 0.9651], ["O", 0.7096, 0.3137, 0.9066], ["O", 0.6805, 0.3331, 0.6516], ["O", 0.0272, 0.3229, 0.7945], ["O", 0.3987, 0.8278, 0.7042], ["O", 0.3317, 0.6884, 0.9641], ["Ti", 0.0799, 0.7713, 0.8275], ["O", 0.3418, 0.6972, 0.6518], ["O", 0.8234, 0.6533, 0.6492], ["O", 0.1703, 0.4442, 0.8606], ["O", 0.1965, 0.8336, 0.8668], ["Ti", 0.0346, 0.1573, 0.7993], ["O", 0.6942, 0.9906, 0.7009], ["O", 0.4918, 0.2281, 0.8168], ["Ti", 0.4889, 0.8511, 0.938], ["O", 0.8277, 0.2288, 0.8695], ["O", 0.1571, 0.3361, 0.6523], ["O", 0.9592, 0.5184, 0.8691]]}, "structure_after_r2scan": {"lattice_angstrom": [[9.228, 5.328, 0.0], [-9.228, 5.328, 0.0], [0.0, 0.0, 44.665]], "sites_fractional": [["Si", 0.0019, 0.5044, 0.6144], ["Si", 0.1668, 0.8332, 0.6126], ["Si", 0.0006, 0.0004, 0.6135], ["Si", 0.1657, 0.3344, 0.6139], ["Si", 0.3348, 0.6697, 0.6139], ["Si", 0.3334, 0.1661, 0.6133], ["Si", 0.4982, 0.4935, 0.6151], ["Si", 0.6647, 0.828, 0.6135], ["Si", 0.5057, 0.0008, 0.6129], ["Si", 0.6695, 0.3329, 0.6141], ["Si", 0.831, 0.6645, 0.613], ["Si", 0.8359, 0.1676, 0.6127], ["C", 0.1684, 0.6677, 0.5995], ["C", 0.336, 0.9999, 0.6001], ["C", 0.1675, 0.1682, 0.5997], ["C", 0.3343, 0.5014, 0.6009], ["C", 0.5009, 0.8332, 0.5992], ["C", 0.5015, 0.3305, 0.5998], ["C", 0.6639, 0.6627, 0.5997], ["C", 0.8325, 0.9977, 0.6001], ["C", 0.6684, 0.1674, 0.5993], ["C", 0.8341, 0.4991, 0.5995], ["C", 0.9997, 0.8328, 0.5995], ["C", 0.0013, 0.3363, 0.5997], ["Si", 0.1668, 0.6665, 0.5572], ["Si", 0.3341, 0.0, 0.5573], ["Si", 0.1668, 0.1672, 0.5574], ["Si", 0.3336, 0.5004, 0.5579], ["Si", 0.4999, 0.8331, 0.5571], ["Si", 0.5005, 0.3329, 0.5575], ["Si", 0.6657, 0.6655, 0.5575], ["Si", 0.833, 0.9992, 0.5575], ["Si", 0.6667, 0.167, 0.5571], ["Si", 0.8333, 0.4994, 0.5573], ["Si", 0.9997, 0.833, 0.5573], ["Si", 0.0003, 0.3343, 0.5574], ["C", 0.1667, 0.5, 0.5432], ["C", 0.3333, 0.8333, 0.5432], ["C", 0.1667, 1.0, 0.5432], ["C", 0.3333, 0.3333, 0.5432], ["C", 0.5, 0.6667, 0.5432], ["C", 0.5, 0.1667, 0.5432], ["C", 0.6667, 0.5, 0.5432], ["C", 0.8333, 0.8333, 0.5432], ["C", 0.6667, 1.0, 0.5432], ["C", 0.8333, 0.3333, 0.5432], ["C", 0.0, 0.6667, 0.5432], ["C", 0.0, 0.1667, 0.5432], ["Si", 0.1667, 0.5, 0.5008], ["Si", 0.3333, 0.8333, 0.5008], ["Si", 0.1667, 1.0, 0.5008], ["Si", 0.3333, 0.3333, 0.5008], ["Si", 0.5, 0.6667, 0.5008], ["Si", 0.5, 0.1667, 0.5008], ["Si", 0.6667, 0.5, 0.5008], ["Si", 0.8333, 0.8333, 0.5008], ["Si", 0.6667, 1.0, 0.5008], ["Si", 0.8333, 0.3333, 0.5008], ["Si", 0.0, 0.6667, 0.5008], ["Si", 0.0, 0.1667, 0.5008], ["C", 0.1667, 0.6667, 0.4867], ["C", 0.3333, 0.0, 0.4867], ["C", 0.1667, 0.1667, 0.4867], ["C", 0.3333, 0.5, 0.4867], ["C", 0.5, 0.8333, 0.4867], ["C", 0.5, 0.3333, 0.4867], ["C", 0.6667, 0.6667, 0.4867], ["C", 0.8333, 0.0, 0.4867], ["C", 0.6667, 0.1667, 0.4867], ["C", 0.8333, 0.5, 0.4867], ["C", 0.0, 0.8333, 0.4867], ["C", 0.0, 0.3333, 0.4867], ["Si", 0.1667, 0.6667, 0.4444], ["Si", 0.3333, 0.0, 0.4444], ["Si", 0.1667, 0.1667, 0.4444], ["Si", 0.3333, 0.5, 0.4444], ["Si", 0.5, 0.8333, 0.4444], ["Si", 0.5, 0.3333, 0.4444], ["Si", 0.6667, 0.6667, 0.4444], ["Si", 0.8333, 0.0, 0.4444], ["Si", 0.6667, 0.1667, 0.4444], ["Si", 0.8333, 0.5, 0.4444], ["Si", 0.0, 0.8333, 0.4444], ["Si", 0.0, 0.3333, 0.4444], ["C", 1.0, 0.5, 0.4305], ["C", 0.1667, 0.8333, 0.4305], ["C", 0.0, 0.0, 0.4305], ["C", 0.1667, 0.3333, 0.4305], ["C", 0.3333, 0.6667, 0.4305], ["C", 0.3333, 0.1667, 0.4305], ["C", 0.5, 0.5, 0.4305], ["C", 0.6667, 0.8333, 0.4305], ["C", 0.5, 1.0, 0.4305], ["C", 0.6667, 0.3333, 0.4305], ["C", 0.8333, 0.6667, 0.4305], ["C", 0.8333, 0.1667, 0.4305], ["Si", 1.0, 0.5, 0.3881], ["Si", 0.1667, 0.8333, 0.3881], ["Si", 0.0, 0.0, 0.3881], ["Si", 0.1667, 0.3333, 0.3881], ["Si", 0.3333, 0.6667, 0.3881], ["Si", 0.3333, 0.1667, 0.3881], ["Si", 0.5, 0.5, 0.3881], ["Si", 0.6667, 0.8333, 0.3881], ["Si", 0.5, 1.0, 0.3881], ["Si", 0.6667, 0.3333, 0.3881], ["Si", 0.8333, 0.6667, 0.3881], ["Si", 0.8333, 0.1667, 0.3881], ["C", 0.1667, 0.6667, 0.3739], ["C", 0.3333, 0.0, 0.3739], ["C", 0.1667, 0.1667, 0.3739], ["C", 0.3333, 0.5, 0.3739], ["C", 0.5, 0.8333, 0.3739], ["C", 0.5, 0.3333, 0.3739], ["C", 0.6667, 0.6667, 0.3739], ["C", 0.8333, 0.0, 0.3739], ["C", 0.6667, 0.1667, 0.3739], ["C", 0.8333, 0.5, 0.3739], ["C", 0.0, 0.8333, 0.3739], ["C", 0.0, 0.3333, 0.3739], ["H", 0.1667, 0.6667, 0.35], ["H", 0.3333, 0.0, 0.35], ["H", 0.1667, 0.1667, 0.35], ["H", 0.3333, 0.5, 0.35], ["H", 0.5, 0.8333, 0.35], ["H", 0.5, 0.3333, 0.35], ["H", 0.6667, 0.6667, 0.35], ["H", 0.8333, 0.0, 0.35], ["H", 0.6667, 0.1667, 0.35], ["H", 0.8333, 0.5, 0.35], ["H", 0.0, 0.8333, 0.35], ["H", 0.0, 0.3333, 0.35], ["Si", 0.9994, 0.4993, 0.0015], ["Si", 0.1632, 0.8308, 0.0008], ["Si", 0.0008, 0.9988, 0.0004], ["Si", 0.1641, 0.3323, 0.9999], ["Si", 0.3321, 0.6682, 0.0012], ["Si", 0.3347, 0.1707, 0.9979], ["Si", 0.5025, 0.5011, 0.9986], ["Si", 0.663, 0.831, 0.0006], ["Si", 0.4998, 0.9991, 0.0001], ["Si", 0.6633, 0.3316, 0.9996], ["Si", 0.8313, 0.6695, 0.0009], ["Si", 0.8332, 0.1684, 0.998], ["C", 0.1659, 0.6667, 0.0152], ["C", 0.3322, 0.0014, 0.0124], ["C", 0.1671, 0.1667, 0.0136], ["C", 0.3337, 0.5001, 0.0127], ["C", 0.499, 0.8334, 0.0149], ["C", 0.4987, 0.3341, 0.0136], ["C", 0.6648, 0.6664, 0.0146], ["C", 0.8327, 0.0001, 0.0125], ["C", 0.6666, 0.1666, 0.0134], ["C", 0.8311, 0.5003, 0.0132], ["C", 0.999, 0.8332, 0.0149], ["C", 0.9983, 0.332, 0.0142], ["Si", 0.1667, 0.6667, 0.0569], ["Si", 0.3331, 0.0007, 0.0557], ["Si", 0.1671, 0.1666, 0.056], ["Si", 0.3336, 0.4998, 0.0558], ["Si", 0.4998, 0.8333, 0.0567], ["Si", 0.4993, 0.3333, 0.0559], ["Si", 0.666, 0.6662, 0.0565], ["Si", 0.8332, 0.0002, 0.0557], ["Si", 0.6669, 0.1666, 0.0559], ["Si", 0.8325, 0.4999, 0.0561], ["Si", 0.9998, 0.8333, 0.0567], ["Si", 0.9994, 0.3325, 0.0563], ["C", 0.1667, 0.5, 0.0703], ["C", 0.3333, 0.8333, 0.0703], ["C", 0.1667, 1.0, 0.0703], ["C", 0.3333, 0.3333, 0.0703], ["C", 0.5, 0.6667, 0.0703], ["C", 0.5, 0.1667, 0.0703], ["C", 0.6667, 0.5, 0.0703], ["C", 0.8333, 0.8333, 0.0703], ["C", 0.6667, 1.0, 0.0703], ["C", 0.8333, 0.3333, 0.0703], ["C", 0.0, 0.6667, 0.0703], ["C", 0.0, 0.1667, 0.0703], ["Si", 0.1667, 0.5, 0.1127], ["Si", 0.3333, 0.8333, 0.1127], ["Si", 0.1667, 1.0, 0.1127], ["Si", 0.3333, 0.3333, 0.1127], ["Si", 0.5, 0.6667, 0.1127], ["Si", 0.5, 0.1667, 0.1127], ["Si", 0.6667, 0.5, 0.1127], ["Si", 0.8333, 0.8333, 0.1127], ["Si", 0.6667, 1.0, 0.1127], ["Si", 0.8333, 0.3333, 0.1127], ["Si", 0.0, 0.6667, 0.1127], ["Si", 0.0, 0.1667, 0.1127], ["C", 0.1667, 0.6667, 0.1269], ["C", 0.3333, 0.0, 0.1269], ["C", 0.1667, 0.1667, 0.1269], ["C", 0.3333, 0.5, 0.1269], ["C", 0.5, 0.8333, 0.1269], ["C", 0.5, 0.3333, 0.1269], ["C", 0.6667, 0.6667, 0.1269], ["C", 0.8333, 0.0, 0.1269], ["C", 0.6667, 0.1667, 0.1269], ["C", 0.8333, 0.5, 0.1269], ["C", 0.0, 0.8333, 0.1269], ["C", 0.0, 0.3333, 0.1269], ["Si", 0.1667, 0.6667, 0.1691], ["Si", 0.3333, 0.0, 0.1691], ["Si", 0.1667, 0.1667, 0.1691], ["Si", 0.3333, 0.5, 0.1691], ["Si", 0.5, 0.8333, 0.1691], ["Si", 0.5, 0.3333, 0.1691], ["Si", 0.6667, 0.6667, 0.1691], ["Si", 0.8333, 0.0, 0.1691], ["Si", 0.6667, 0.1667, 0.1691], ["Si", 0.8333, 0.5, 0.1691], ["Si", 0.0, 0.8333, 0.1691], ["Si", 0.0, 0.3333, 0.1691], ["C", 1.0, 0.5, 0.1831], ["C", 0.1667, 0.8333, 0.1831], ["C", 0.0, 0.0, 0.1831], ["C", 0.1667, 0.3333, 0.1831], ["C", 0.3333, 0.6667, 0.1831], ["C", 0.3333, 0.1667, 0.1831], ["C", 0.5, 0.5, 0.1831], ["C", 0.6667, 0.8333, 0.1831], ["C", 0.5, 1.0, 0.1831], ["C", 0.6667, 0.3333, 0.1831], ["C", 0.8333, 0.6667, 0.1831], ["C", 0.8333, 0.1667, 0.1831], ["Si", 1.0, 0.5, 0.2255], ["Si", 0.1667, 0.8333, 0.2255], ["Si", 0.0, 0.0, 0.2255], ["Si", 0.1667, 0.3333, 0.2255], ["Si", 0.3333, 0.6667, 0.2255], ["Si", 0.3333, 0.1667, 0.2255], ["Si", 0.5, 0.5, 0.2255], ["Si", 0.6667, 0.8333, 0.2255], ["Si", 0.5, 1.0, 0.2255], ["Si", 0.6667, 0.3333, 0.2255], ["Si", 0.8333, 0.6667, 0.2255], ["Si", 0.8333, 0.1667, 0.2255], ["C", 0.1667, 0.6667, 0.2396], ["C", 0.3333, 0.0, 0.2396], ["C", 0.1667, 0.1667, 0.2396], ["C", 0.3333, 0.5, 0.2396], ["C", 0.5, 0.8333, 0.2396], ["C", 0.5, 0.3333, 0.2396], ["C", 0.6667, 0.6667, 0.2396], ["C", 0.8333, 0.0, 0.2396], ["C", 0.6667, 0.1667, 0.2396], ["C", 0.8333, 0.5, 0.2396], ["C", 0.0, 0.8333, 0.2396], ["C", 0.0, 0.3333, 0.2396], ["H", 0.1667, 0.6667, 0.2636], ["H", 0.3333, 0.0, 0.2636], ["H", 0.1667, 0.1667, 0.2636], ["H", 0.3333, 0.5, 0.2636], ["H", 0.5, 0.8333, 0.2636], ["H", 0.5, 0.3333, 0.2636], ["H", 0.6667, 0.6667, 0.2636], ["H", 0.8333, 0.0, 0.2636], ["H", 0.6667, 0.1667, 0.2636], ["H", 0.8333, 0.5, 0.2636], ["H", 0.0, 0.8333, 0.2636], ["H", 0.0, 0.3333, 0.2636], ["O", 0.9267, 0.9533, 0.8153], ["O", 0.1414, 0.8099, 0.9642], ["Zr", 0.8173, 0.1835, 0.9165], ["Zr", 0.5315, 0.312, 0.9284], ["Ti", 0.525, 0.8533, 0.6732], ["Ti", 0.6584, 0.2561, 0.7843], ["O", 0.0146, 0.9927, 0.9633], ["Ti", 0.5637, 0.8668, 0.8748], ["O", 0.5465, 0.7214, 0.9131], ["O", 0.9733, 0.2129, 0.7103], ["O", 0.9202, 0.0785, 0.7657], ["Zr", 0.4621, 0.319, 0.6839], ["O", 0.9843, 0.127, 0.9045], ["O", 0.4174, 0.7038, 0.8598], ["O", 0.769, 0.2827, 0.8193], ["O", 0.837, 0.1741, 0.6488], ["O", 0.6612, 0.6497, 0.811], ["O", 0.5371, 0.0033, 0.8566], ["O", 0.143, 0.5058, 0.7067], ["O", 0.8368, 0.1744, 0.9613], ["Zr", 0.8668, 0.9997, 0.7264], ["O", 0.523, 0.5089, 0.9616], ["O", 0.0328, 0.1816, 0.842], ["O", 0.8372, 0.7993, 0.754], ["O", 0.234, 0.9157, 0.8164], ["O", 0.3122, 0.3646, 0.7027], ["O", 0.1876, 0.8517, 0.7069], ["O", 0.675, 0.4407, 0.8553], ["O", 0.3684, 0.377, 0.8398], ["O", 0.3267, 0.1561, 0.6504], ["Ti", 0.3197, 0.0663, 0.7929], ["O", 0.6397, 0.9923, 0.9126], ["O", 0.0012, 0.941, 0.7112], ["Ti", 0.1473, 0.6376, 0.9408], ["O", 0.8296, 0.6927, 0.9641], ["O", 0.011, 0.5303, 0.651], ["Ti", 0.8319, 0.779, 0.7954], ["O", 0.7955, 0.2698, 0.7563], ["O", 0.4858, 0.4622, 0.6507], ["O", 0.6418, 0.8115, 0.6501], ["O", 0.1405, 0.5192, 0.9134], ["O", 0.6477, 0.4138, 0.781], ["O", 0.3378, 0.7965, 0.9127], ["Zr", 0.7294, 0.1858, 0.6831], ["Zr", 0.9828, 0.3649, 0.8366], ["Zr", 0.3852, 0.0048, 0.7257], ["O", 0.7332, 0.8942, 0.8614], ["O", 0.1379, 0.6101, 0.8255], ["O", 0.4988, 0.9842, 0.9636], ["O", 0.4838, 0.0956, 0.7665], ["O", 0.1702, 0.8378, 0.6499], ["O", 0.6497, 0.5164, 0.9122], ["O", 0.5476, 0.1661, 0.7013], ["O", 0.2217, 0.1671, 0.7908], ["O", 0.9298, 0.7672, 0.8543], ["Ti", 0.1494, 0.3492, 0.6908], ["O", 0.1567, 0.3186, 0.9634], ["O", 0.6513, 0.4778, 0.7], ["Zr", 0.9393, 0.9708, 0.863], ["O", 0.8428, 0.789, 0.911], ["O", 0.181, 0.0804, 0.862], ["Ti", 0.654, 0.671, 0.9352], ["O", 0.4461, 0.1533, 0.8921], ["Zr", 0.0177, 0.7737, 0.7419], ["Ti", 0.9532, 0.4017, 0.7358], ["Zr", 0.8405, 0.5972, 0.8842], ["Ti", 0.8079, 0.5251, 0.6782], ["Zr", 0.1493, 0.9876, 0.6775], ["O", 0.6411, 0.813, 0.9638], ["O", 0.9692, 0.7241, 0.7936], ["Ti", 0.2269, 0.2923, 0.8654], ["O", 0.0113, 0.0032, 0.6499], ["O", 0.0047, 0.6728, 0.918], ["Ti", 0.2652, 0.0007, 0.884], ["O", 0.9613, 0.659, 0.6995], ["O", 0.0031, 0.5732, 0.7499], ["O", 0.3022, 0.1233, 0.7073], ["O", 0.2123, 0.9359, 0.7585], ["O", 0.3049, 0.3017, 0.9042], ["O", 0.3396, 0.1886, 0.9604], ["O", 0.6485, 0.3231, 0.9634], ["Zr", 0.151, 0.1774, 0.9346], ["O", 0.5285, 0.0005, 0.6508], ["Zr", 0.221, 0.6371, 0.8747], ["Zr", 0.1688, 0.6799, 0.6817], ["O", 0.1482, 0.9791, 0.9162], ["Ti", 0.9926, 0.8203, 0.9383], ["Zr", 0.5591, 0.4372, 0.8205], ["O", 0.8501, 0.3823, 0.701], ["Zr", 0.6398, 0.2176, 0.8605], ["O", 0.0111, 0.5033, 0.9652], ["O", 0.705, 0.295, 0.907], ["O", 0.6778, 0.3312, 0.6518], ["O", 0.0494, 0.3278, 0.7963], ["O", 0.3933, 0.821, 0.7035], ["O", 0.3285, 0.6827, 0.9641], ["Ti", 0.0817, 0.7409, 0.8296], ["O", 0.3387, 0.6941, 0.6514], ["O", 0.82, 0.6523, 0.6491], ["O", 0.1643, 0.4256, 0.8635], ["O", 0.1952, 0.8174, 0.8675], ["Ti", 0.0462, 0.1561, 0.7978], ["O", 0.6859, 0.9821, 0.7011], ["O", 0.4932, 0.2055, 0.8185], ["Ti", 0.4896, 0.8425, 0.9387], ["O", 0.8356, 0.2283, 0.87], ["O", 0.1567, 0.3369, 0.6506], ["O", 0.9651, 0.5311, 0.8648]]}, "definitions": "The barrier for holes is the channel's valence edge less the insulator's, and that for electrons is the insulator's conduction edge less the channel's. By our own rule, the glass's valence edge passes over one filled level for every 20 anions, which in oxides usually puts it 0.2 to 0.7 eV under the highest, and with nitrogen can put it further. Its conduction edge passes over up to as many empty levels that are spread over fewer than ten atoms.", "notes_on_the_results": {"known_limit": "Against 12 measured cases on GaN and SiC, ten of this method's conduction edges were within about 0.8 eV, as often high as low. MgO's was about 3 eV too low, and that of an oxide of Al and Ti 1.5 eV too high. So a change in the barrier for electrons between insulators was no better than predicting none. "}, "run_times": ["r²SCAN and HSE06 on the channel's crystal (8 atoms): 8 s on 16 vCPUs (Intel Xeon).", "melt, quench and vibrations of the glass with PET-MAD, 6 runs (102 atoms): 2,194 to 2,391 s each on 4 vCPUs (AMD EPYC).", "r²SCAN relaxation of the glass in the DFT code, 6 runs (102 atoms): 197 to 499 s each on 16 vCPUs (AMD EPYC, Intel Xeon).", "levels of the glass in the DFT code, once with HSE06 and twice with dielectric-dependent PBE0, 6 runs (102 atoms): 235 to 351 s each on 16 vCPUs (AMD EPYC, Intel Xeon).", "melt and quench of the insulator on the channel with PET-MAD, 10 runs (276 atoms): 618 to 2,165 s each on 16 vCPUs (AMD EPYC, Intel Xeon).", "r²SCAN relaxation of the stack in the DFT code, 10 runs (372 atoms): 172 to 647 s each on 16 vCPUs (AMD EPYC, Intel Xeon)."]}